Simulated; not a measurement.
{"material": "Im-3m W(110) on Fm-3m Ir(110)", "family": "joints between two conductors", "design": {"substrate": "Ir", "film": "W", "fit": 1}, "method": "One abrupt interface between two stoichiometric slabs in vacuum, at 0 K, with the film strained to the substrate. Indices are on the axes of each space group's standard setting. Each crystal was relaxed beforehand in r²SCAN+rVV10 in VASP. The learned potential PET-MAD ranked its faces and endings, and with D3 chose the arrangement, and but for magnetic metals and some other magnets set the film's thinning and inner displacements and each slab's far face, which DFT holds as they are. r²SCAN+rVV10 in our DFT code (PAW, 480 eV, dipole correction) relaxed up to 6 Å on each side of the interface, and the same atoms of each slab alone, for up to three pairs of endings. The values are those of the pair with the highest work of separation less the cost of its two cuts, which is the potential's less what the bare slabs gain in DFT.", "check_against_measurements": {"summary": "The works were compared with published values for 30 pairs. The 6 pairs of solid elements, whose values rest on estimated surface energies, were 0.27 J/m² off (root mean square), but the 24 of a metal on a carbide, nitride or boride, mostly measured as liquid drops and then raised by 28% (the median by which the solid metals' calculated surface energies exceed their liquids' measured surface tensions), were 1.3 J/m² too high on average, and their differences hardly beat predicting none (1.15 against 1.26 J/m²). The work functions of 41 faces, nearly all of elements, were 0.31 eV off, and 0.11 eV too low on average. Works between other compounds, and the distance, are unchecked. About a fifth of the library was added after this comparison: most of its magnets, ordered alloys and semimetals, every crystal of over 24 atoms, and those with Pr, Nd or a noble gas.", "properties": {"work of separation": {"bar": "missed, with an error in a change of 1.18 J/m², against a bar of 0.45 and 1.44 for predicting no change", "least_change_taken_as_resolved": "1.45 J/m²"}, "contact potential": {"bar": "missed, with an error in a change of 0.41 eV, against a bar of 0.30 and 0.82 for predicting no change", "least_change_taken_as_resolved": "0.45 eV"}}}, "warnings": ["Nothing tests how far the two crystals would react in time, or whether this interface could be grown. Other faces, endings or oxygen contents can give very different values."], "substrate": {"formula": "Ir", "space_group": "Fm-3m", "lattice_lengths_A": [3.833, 3.833, 3.833], "face": "(110)", "cells_in_the_ending": 1, "outer_planes_before_relaxing": "Ir, Ir at 1.4 Å, Ir at 2.7 Å", "bare_work_function_eV": 5.06}, "film": {"formula": "W", "space_group": "Im-3m", "lattice_lengths_A": [3.159, 3.159, 3.159], "face": "(110)", "cells_in_the_ending": 1, "outer_planes_before_relaxing": "W, W at 2.2 Å", "note": "The lattice lengths are the unstrained crystal's, and the bare levels the strained film's.", "bare_work_function_eV": 5.0}, "fit": "3 cells of W(110) on 2 of Ir(110), with [1-1-1] along [1-10], in 20.8 Å² and 36 atoms; the film is strained by −0.9% and −0.9% in the plane and +0.9% along its normal", "values": {"work_of_separation_J_per_m2": 6.14, "shortest_distance_across_A": 2.53, "contact_potential_eV": -0.05}, "standard_errors": {}, "definitions": {"work_of_separation_J_per_m2": "The energy to part the interface into two relaxed slabs, with the film still strained.", "shortest_distance_across_A": "The shortest distance between an atom of the substrate and one of the film.", "contact_potential_eV": "The film's work function less the substrate's, on the bare faces that join."}, "search": ["the learned potential PET-MAD, with D3's dispersion, relaxed 32 placings, and has a work of separation of 6.10 J/m² for this one"], "other_endings": [], "bonding": "shortest distance across 2.53 Å (W–Ir, the film's atom first); contacts within 1.17 times their covalent radii and 0.7 Å of both atoms' shortest: W–Ir 28.9 per nm² at 2.53–2.77 Å", "structure": {"cell_A": [[2.71, 0.0, 0.0], [0.0, 7.665, 0.0], [0.0, 0.0, 38.4]], "symbols": "Ir Ir Ir Ir Ir Ir Ir Ir Ir Ir Ir Ir Ir Ir Ir Ir Ir Ir W W W W W W W W W W W W W W W W W W", "substrate_atoms": 18, "positions_from_the_learned_potential_A": [[0.0, 7.66, 7.22], [1.36, 1.92, 8.42], [0.0, 7.66, 9.82], [1.36, 1.92, 11.2], [0.0, 0.0, 12.52], [1.35, 1.92, 13.89], [0.02, 7.66, 15.25], [1.36, 1.91, 16.61], [2.58, 0.01, 17.91], [0.0, 3.83, 7.22], [1.36, 5.75, 8.42], [0.0, 3.83, 9.82], [1.36, 5.75, 11.2], [0.0, 3.83, 12.52], [1.36, 5.75, 13.89], [2.69, 3.83, 15.25], [1.35, 5.75, 16.62], [0.14, 3.82, 17.91], [1.81, 6.99, 31.18], [0.91, 0.61, 29.0], [1.81, 7.0, 26.76], [0.91, 0.6, 24.52], [1.83, 6.99, 22.25], [0.99, 0.61, 20.09], [0.91, 4.44, 31.18], [0.0, 5.72, 29.0], [0.9, 4.44, 26.76], [0.0, 5.72, 24.5], [0.89, 4.45, 22.24], [0.0, 5.73, 19.92], [0.0, 1.88, 31.18], [1.81, 3.16, 29.0], [0.0, 1.89, 26.76], [1.81, 3.17, 24.51], [0.0, 1.89, 22.3], [1.73, 3.16, 20.07]], "relaxed_positions_A": [[0.0, 7.66, 7.22], [1.36, 1.92, 8.42], [0.0, 7.66, 9.82], [1.36, 1.92, 11.2], [0.0, 0.0, 12.52], [1.35, 1.92, 13.91], [0.01, 7.66, 15.26], [1.35, 1.92, 16.62], [2.58, -0.01, 17.92], [0.0, 3.83, 7.22], [1.36, 5.75, 8.42], [0.0, 3.83, 9.82], [1.36, 5.75, 11.2], [0.0, 3.83, 12.52], [1.35, 5.75, 13.9], [2.69, 3.84, 15.26], [1.35, 5.75, 16.62], [0.12, 3.84, 17.92], [1.81, 6.99, 31.18], [0.9, 0.61, 29.01], [1.8, 7.0, 26.77], [0.9, 0.6, 24.53], [1.82, 6.99, 22.25], [0.99, 0.62, 20.1], [0.9, 4.44, 31.18], [-0.0, 5.72, 29.01], [0.9, 4.44, 26.77], [-0.0, 5.72, 24.52], [0.88, 4.45, 22.25], [-0.01, 5.73, 19.92], [-0.0, 1.88, 31.18], [1.8, 3.16, 29.01], [-0.0, 1.89, 26.77], [1.8, 3.17, 24.53], [-0.0, 1.89, 22.32], [1.71, 3.15, 20.09]], "largest_force_eV_per_A": 0.072}, "run_times": ["structure search with the learned potential PET-MAD and D3 (36 atoms): 99 s on 16 vCPUs (AMD EPYC).", "r²SCAN+rVV10 relaxation of a slab in our DFT code, 3 runs (18 to 36 atoms): 19 to 61 s each on 16 vCPUs (AMD EPYC).", "r²SCAN+rVV10 single point of a slab in our DFT code, 3 runs (18 to 36 atoms): 10 to 49 s each on 16 vCPUs (AMD EPYC)."]}